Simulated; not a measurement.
{"formula": "Na2PbF6", "space_group": "P4_2/mnm", "property": "effective masses", "method": {"name": "r²SCAN without spin–orbit coupling or phonons, as the bare bands' conductivity masses, averaged over each edge's carriers at 300 K", "program": "The DFT code and BoltzTraP2 26.3.1", "known_error": "We have no test on bands as narrow as its holes', whose masses depend strongly on the functional, and whose real carriers often hop as small polarons, while in our tests the electrons' masses of 12 semiconductors were 8% off HSE06's."}, "notes": ["A carrier's mass is the harmonic mean over directions.", "The distance to the next band is the least at one k-point, among the states within 0.1 eV of the edge.", "A density-of-states mass gives the effective density of states at 300 K, and can lie under the conductivity mass where a band isn't parabolic.", "The remaining notes are on the crystal's structure and ground state.", "The gap of a halide in r²SCAN is typically 25 to 35% too narrow, by our tests."], "values": {"electron_mass_mₑ": 1.0, "electron_density_of_states_mass_mₑ": 0.98, "effective_density_of_conduction_states_at_300_K_per_cm3": 2.4e+19, "conduction_bottom_at": "Γ", "distance_to_the_next_conduction_band_eV": 0.41, "hole_mass_mₑ": 8.3, "hole_masses_by_direction_mₑ": {"in the ab plane": 7.7, "along c": 9.6}, "hole_density_of_states_mass_mₑ": 6.3, "effective_density_of_valence_states_at_300_K_per_cm3": 4e+20, "valence_top_at": "Γ", "distance_to_the_next_valence_band_eV": 0.0}, "structure": {"cell": {"a": 5.112, "c": 10.297}, "sites": [["Na", "4e", 0, 0, 0.3354], ["Pb", "2a", 0, 0, 0], ["F", "4f", 0.2876, 0.2876, 0], ["F", "8j", 0.3105, 0.3105, 0.3483]], "relaxed_in": "r²SCAN", "starting_structure": "a calculated one from the Alexandria database"}, "ground_state": {"method": "r²SCAN", "program": "dft", "energy_above_hull_meV_per_atom": 0, "magnetic_order": "none"}, "run_times": {"this_property": ["r²SCAN single point with band energies, 2 runs (18 atoms, 75 k-points): 8 s (bands at 3 k-points) and 15 s (bands at 30 k-points) on 4 vCPUs (Intel Xeon).", "r²SCAN single point with band energies, 4 runs (18 atoms, 75 k-points): from 4 s (bands at 65 k-points) to 18 s (bands at 320 k-points) on 16 vCPUs, summing to 45 s.", "BoltzTraP2, band interpolation and Boltzmann transport (18 atoms, 18 bands, 160 irreducible k-points): 14 s on 4 vCPUs (AMD EPYC).", "Together these used 14 vCPU-minutes."]}}